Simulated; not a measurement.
{"formula": "LaFeNi", "space_group": "Imma", "property": "magnetic moments under pressure", "method": {"name": "r²SCAN, from cells of slightly less and more volume with the shape and atoms relaxed, at 0 K", "program": "dft", "known_error": "In our tests of r²SCAN on three strongly magnetic metals, the net moment's fall with pressure was within 12% of the measured one in two of them, but three times too small in YFe₂, and in 29 crystals whose d ln m/d ln V was 1 or more, another meta-GGA found no magnetic order in half, and typically differed by a factor of two in the rest."}, "notes": ["The remaining notes are on the crystal's structure and ground state.", "r²SCAN puts the magnetic metals Cr, Fe and Co too low in energy beside many of their compounds, so one that has been made can seem unstable, most of all where that element is among its competing phases.", "r²SCAN can give a metal moments that are too large, or that the real one lacks, and can choose the wrong order."], "caution": "The crystal's structure or ground state is in some doubt; see the notes after the results.", "structure": {"cell": {"a": 4.985, "b": 5.536, "c": 7.58}, "sites": [["La", "4e", 0, 0.25, 0.6186], ["Ni", "4a", 0, 0, 0], ["Fe", "4c", 0.25, 0.25, 0.25]], "relaxed_in": "r²SCAN", "starting_structure": "a guess, made by putting other elements into a known structure and scaling its cell"}, "values": {"log_moment_slope_with_log_volume": 0.85, "hydrostatic_bulk_modulus_GPa": 85.5}, "ground_state": {"method": "r²SCAN", "program": "dft", "energy_above_hull_meV_per_atom": 179, "magnetic_order": "antiferromagnetic"}, "notes_on_the_results": {"notes": ["With 2% less and more volume (steps of 0.02 in ln V), and the shape and atoms relaxed, in the same magnetic order, the pressure changes by +1.78 and −1.64 GPa, which is a bulk modulus of 85.5 GPa. Each 1% of volume changes a by 0.23%, b by 0.40% and c by 0.37%.", "The integral of the spin density's size, which is 1.21 μB per atom, changes by −1.72% when squeezed and by +1.67% when stretched, so d ln m/d ln V is 0.85.", "The remaining notes are on the crystal's structure and ground state.", "In its magnetic order, a distortion strains the crystal by up to 0.7% and shifts atoms by up to 0.02 Å, which is averaged out in the structure that is given."]}, "run_times": {"this_property": ["r²SCAN relaxation in a fixed cell, 7 runs (12 atoms, 500 k-points, spin-polarised): from 37 s (1 step) to 2.6 min (4 steps) on 16 vCPUs, summing to 8.7 min."]}}